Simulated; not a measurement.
{"formula": "FrNaCl2", "space_group": "P4/nmm", "property": "band gap", "method": {"name": "HSE06, without phonons or spin–orbit coupling, but for the values that name the coupling", "program": "dft"}, "notes": ["The change that spin–orbit coupling makes to the gap is from HSE06 made self-consistent with it.", "The remaining notes are on the crystal's structure and ground state.", "Nearly all the compounds of Fr from which the hull is built are copies of like elements' compounds, so a missing competing phase is likelier than usual."], "values": {"band_gap_eV": 5.95, "gap_type": "indirect", "valence_top_at": "M", "conduction_bottom_at": "Γ", "least_direct_gap_eV": 5.99, "least_direct_gap_at": "Γ", "band_gap_with_spin_orbit_eV": 5.84, "least_direct_gap_with_spin_orbit_eV": 5.87}, "structure": {"origin_choice": 2, "cell": {"a": 5.131, "c": 9.939}, "sites": [["Fr", "2c", 0.25, 0.25, 0.3047], ["Na", "2c", 0.25, 0.25, 0.9155], ["Cl", "2a", 0.75, 0.25, 0], ["Cl", "2c", 0.25, 0.25, 0.6522]], "relaxed_in": "r²SCAN+rVV10", "starting_structure": "a guess, made by putting other elements into another crystal's structure, with its cell estimated from like compounds, by learned potentials and a fit to DFT's volumes"}, "ground_state": {"method": "r²SCAN+rVV10", "program": "dft", "energy_above_hull_meV_per_atom": 39, "band_gap_eV": 5.22, "band_gap_with_spin_orbit_eV": 5.13, "magnetic_order": "none"}, "notes_on_the_results": {"on_the_method": {"known_error": "In our tests on ten ionic halides to which it gave 4 to 6 eV, HSE06 was 1.1 to 2.6 eV narrower than the measured band gap."}}, "run_times": {"this_property": ["HSE06 single point with band energies, 2 runs (8 atoms, 18 k-points): 13 s (bands at 2 k-points) and 14 s (bands at 4 k-points) on 16 vCPUs (Intel Xeon).", "HSE06+SOC single point with band energies (8 atoms, 18 k-points, bands at 2 k-points): 4.7 min on 32 vCPUs (Intel Xeon).", "Together these used 2.6 vCPU-hours."]}}